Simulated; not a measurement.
{"formula": "FrCuNpSe3", "space_group": "Cmcm", "property": "electric field gradients and quadrupole couplings", "method": {"name": "r²SCAN+rVV10", "program": "dft", "known_error": "In our tests on 74 crystals, none a known magnet or with a U, 83 quadrupole couplings lay typically 10% from the measured ones, but small ones can be far off, and in four salts with nearly degenerate d orbitals Fe's Mössbauer splittings were mostly 1.6 to 3 times too large."}, "notes": ["The gradients are for atoms at rest. Vzz is the tensor's principal value of largest size. A coupling is the size of eQVzz/h, for the isotope's tabulated quadrupole moment Q (Stone, IAEA, INDC(NDS)-0833, 2021). A site's number counts its element's sites in the structure's order.", "Spin–orbit coupling is left out, which can move the gradients at and beside Np. In our tests it moved some heavy elements' by next to nothing, and Bi's in Bi₂Se₃ by over half.", "We haven't compared a gradient at Fr with measurement, so the known error doesn't cover it.", "The gradients are those of the magnetic state, whose order, uneven filling of the orbitals or slight distortion can give a site a gradient or an asymmetry that the structure's symmetry forbids. Where it makes a site's atoms differ, the largest is given. An NQR line leaves out the hyperfine field of that order, which would split it.", "The remaining notes are on the crystal's structure and ground state.", "Nearly all the compounds of Fr from which the hull is built are copies of like elements' compounds, so a missing competing phase is likelier than usual.", "A partly filled 5f shell has several states in r²SCAN, and a calculation can end in one that is up to 0.1 eV per atom above the lowest, with another gap and another ranking of the magnetic orders.", "The ground state's moments on neptunium are the spins alone, without the orbital moments that spin–orbit coupling brings. The real moments on neptunium, and their order, may be quite different, or they may vanish.", "r²SCAN puts the filled 5f levels of neptunium too high and the empty ones too low, so the real gap may be much wider than r²SCAN's.", "r²SCAN+rVV10 can choose the wrong magnetic order, or give one to a crystal that really has none."], "caution": "Some of these results are doubtful; see the notes after them.", "structure": {"cell": {"a": 4.129, "b": 16.037, "c": 10.698}, "sites": [["Fr", "4c", 0, 0.2588, 0.25], ["Cu", "4c", 0, 0.5344, 0.25], ["Np", "4a", 0, 0, 0], ["Se", "4c", 0, 0.9469, 0.25], ["Se", "8f", 0, 0.3849, 0.5587]], "relaxed_in": "r²SCAN+rVV10", "starting_structure": "a guess, made by putting other elements into another crystal's structure, with its cell estimated from like compounds, by learned potentials and a fit to DFT's volumes"}, "values": {"sites": {"Fr": {"Vzz_1e21_V_per_m2": 15.9, "asymmetry": 0.76}, "Cu": {"Vzz_1e21_V_per_m2": -0.64, "asymmetry": 0.4, "Vzz_axis": "along a", "isotope": "63Cu", "quadrupole_coupling_size_MHz": 3.41, "highest_NQR_line_MHz": 1.75}, "Np": {"Vzz_1e21_V_per_m2": null}, "Se1": {"Vzz_1e21_V_per_m2": 9.16, "asymmetry": 0.39}, "Se2": {"Vzz_1e21_V_per_m2": 9.84, "asymmetry": 0.06}}}, "ground_state": {"method": "r²SCAN+rVV10", "program": "dft", "energy_above_hull_meV_per_atom": 0, "magnetic_order": "antiferromagnetic"}, "notes_on_the_results": {"notes": ["In 10²¹ V/m², Vzz comes out as +8.86 (asymmetry 0.95) at Np. That isn't given as a value, since the f shell may be partly filled, and this calculation can't be relied on for which of its orbitals are filled.", "By Löwdin's projections, Cu's d orbitals hold 9.75 electrons, and dxy + dx²−y² − (dxz + dyz)/2 − dz² is −0.03, with z along the axis of Vzz. These counts move charge from anions to cations, so they compare only between sites with like neighbours, and to about 0.03 electron. A positive imbalance makes Vzz more positive, but uneven p orbitals, which aren't counted, often outweigh it.", "Where the asymmetry is near 1, Vzz's sign and axis say little."]}, "run_times": {"this_property": ["r²SCAN+rVV10 single point with electric field gradients (12 atoms, 108 k-points, spin-polarised): 1.8 min on 16 vCPUs (Intel Xeon).", "r²SCAN+rVV10 single point (12 atoms, 108 k-points, spin-polarised): 2.2 min on 16 vCPUs (Intel Xeon).", "Together these used 65 vCPU-minutes."]}}